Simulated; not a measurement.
{"molecule": "NbH4", "what": "How niobium tetrahydride ionises, takes up an electron and breaks into ions, in the gas", "formula": "H4Nb", "about": "Each species is calculated as one molecule in vacuum, in its lowest form found. Molecules are chosen to fill series, and some have never been made.", "series": ["The ions of MH4, in the gas", "The ions of NbX4, in the gas", "The ions of NbHₙ, in the gas", "Ions by the loss of H from MH4, in the gas", "Ions by the loss of X from NbX4, in the gas", "Ions by the loss of H from NbHₙ, in the gas"], "method": {"program": "PySCF 2.15.1, with density fitting. Our own code converges most of its orbitals, by direct minimisation, moves the atoms, and does some of its sums in a faster order.", "structures": "Relaxed in ωB97X-D3(BJ) and def2-TZVP (def2-SVP on C and H past 12 atoms), with core potentials beyond Kr, and with diffuse s and p functions for an anion. Differences of its forces gave the harmonic vibrations. Hirshfeld's charges and spins rest on spherical, spin-restricted Hartree–Fock atoms in their ground configurations, with fractional fillings.", "search": "A neutral's shapes, conformers and spins were searched with the learned potential OrbMol-v2, and then with DFT. Each ion was relaxed in its likely spins, first in def2-SVP, from the neutral's structure, from forms that the potential proposed and, with up to 8 atoms, from stretched and bent ones. It's the lowest form that any start reached, even if its bonds changed. Other isomers weren't searched for, and may lie lower.", "energies": "Differences of single points on those structures, with all electrons and scalar relativity (X2C), in x2c-TZVPPall with diffuse s, p and d functions (on H, x2c-TZVPall with a diffuse s). Each electronic state is the lowest found in ωB97X-D3(BJ), and the other methods start from it. Open shells are unrestricted, and so is a singlet where that was found to lower it. The main method is ωB97M-V, whose VV10 term is added after convergence, and B2GP-PLYP is a double hybrid. Each species has the spin that is lowest in ωB97M-V, unless all three other functionals put another lower. PBE0, and r²SCAN more so, tend to spread a hole or an extra electron too widely, which makes such ions too stable. An anion counts only if it holds its electron, in ωB97M-V and at its own structure, since the energy of one that doesn't depends on the basis.", "CCSD(T)": "On BHandHLYP's determinant of the same state, in x2c-QZVPPall with diffuse s to f functions (on H, x2c-TZVPPall with diffuse s and p). The empty orbitals are cut to the natural ones with fillings over about 10⁻⁴, and MP2 adds the rest. The valence is correlated, with the outer core of groups 1 to 12 and the filled d shell of groups 13 and 14. It isn't extrapolated to a complete basis.", "shared_terms": "Every method's value includes the same spin–orbit shift, from two-component X2C with Boettger's screening, in a split-valence basis, with 30% exact and 70% non-collinear Slater exchange, whose spin part is scaled where a transition metal's spin would otherwise change. In tests that scaling itself lowered a state by up to 0.14 eV (2% of an ionisation energy), and which states had it isn't recorded. The shift can also miss much of a degenerate level's lowering, which matters most in small radicals of heavy metals. Adiabatic values and thresholds are for 0 K, with the same unscaled zero-point energies. Vertical ones have none. An affinity is positive where the anion lies below the neutral.", "neutrals_whose_search_was_refined_in_PBE0-D3(BJ)_in_dft": ["NbH4"]}, "checks_against_measurements": ["On 24 measured vertical ionisation energies of transition metals' compounds (d⁰ and d¹⁰ halides and oxides, metallocenes and two carbonyls), ωB97M-V is off by a mean of 0.22 eV (2.3%), which passes the limit of 5% that was set beforehand, as do its trends. It had no case like this one, so this counts as unchecked.", "On 23 measured adiabatic ionisation energies of transition metals' compounds (small oxides, carbonyls, Cp compounds and three monofluorides), ωB97M-V is off by a mean of 0.22 eV (2.9%), which passes the limit of 5% that was set beforehand, as do its trends. It had no case like this one, so this counts as unchecked.", "On 36 measured adiabatic electron affinities of transition metals' compounds (mostly oxides and carbonyls, with only two halides), ωB97M-V is off by a mean of 0.20 eV (9.8%), which passes the limit of 12% that was set beforehand, as do its trends. It had no case like this one, so this counts as unchecked.", "On 14 measured vertical detachment energies (two thirds of them of metal halides' closed-shell anions), ωB97M-V is off by a mean of 0.13 eV (2.7%), but that is too few to judge. It gave no value for 1 more. Its mean signed error is -2.0%, and its largest is 0.22 eV. Its differences between related molecules are 17% off, and 5 of the 5 that are clearly not zero have the right sign. The other methods' mean errors are PBE0-D3(BJ) 11.1% on 14, r²SCAN-D4 15.0% on 14, B2GP-PLYP-D3(BJ) 5.4% on 14, CCSD(T) 1.2% on 14.", "On 16 measured thresholds of dissociative ionisation (of halomethanes, three hydrides and three carbonyls), ωB97M-V is off by a mean of 0.25 eV (2.1%), which passes the limit of 3% that was set beforehand, as do its trends. It had no case like this one, so this counts as unchecked.", "Vertical affinities and the other thresholds have no check of their own."], "check_of_the_search": "120 of these molecules, of up to 25 atoms, were drawn at random and calculated again from other starts, with twice the search. Of 63 main-group ones, 59 kept their ionisation energies and adiabatic affinity within 0.05 eV (about 0.5% of an ionisation energy), and in 1 a value changed by over 0.2 eV or only one search found the ion. Of 57 with a transition metal, 54 kept their ionisation energies and adiabatic affinity within 0.05 eV (about 0.5% of an ionisation energy), and in none a value changed by over 0.2 eV or only one search found the ion.", "check_in_a_second_code": "Psi4 1.11 repeated ωB97M-V's single points for 56 small molecules drawn at random, from its own first guess and with no search for the electronic state. Of 99 adiabatic ionisation energies and affinities, 88 agree within 0.02 eV (about 0.2% of an ionisation energy, or 1% of an affinity), and 9 differ by over 0.1 eV. In 8 of those Psi4's total energies are the higher, as they would be if it stopped in a higher state. The median difference is 0.3 meV. ", "doubts": ["Some of these results are doubtful; see the notes after them."], "ionisation": {"vertical_ionisation_energy": {"eV": {"ωB97M-V": 8.4, "PBE0-D3(BJ)": 8.39, "r²SCAN-D4": 8.37, "B2GP-PLYP-D3(BJ)": 8.34, "CCSD(T)": 8.3}, "agreement": "They agree on its sign, and span 0.10 eV (1% of ωB97M-V's).", "of_which_eV": {"spin–orbit": 0.0}}, "adiabatic_ionisation_energy": {"the_ion_is": "rearranged", "eV": {"ωB97M-V": 7.71, "PBE0-D3(BJ)": 7.61, "r²SCAN-D4": 7.77, "B2GP-PLYP-D3(BJ)": 7.67, "CCSD(T)": 7.77}, "agreement": "They agree on its sign, and span 0.16 eV (2% of ωB97M-V's).", "of_which_eV": {"zero-point": 0.17, "spin–orbit": -0.04}}, "the_ion's_relaxation_from_the_neutral's_structure_in_ωB97M-V_eV": -0.82, "the_orbital_that_is_emptied_in_ωB97M-V": {"percent_on": {"Nb 4d": 97}, "rms_radius_Å": 1.2, "without_that_electron_it_is_a": "singlet"}, "notes": ["NbH4⁺ has 2 new H–H contacts at a bonding distance (0.89 Å).", "A spectrum is unlikely to show the adiabatic value, since that form is so unlike the neutral, and a barrier may lie between them.", "In the search's def2-SVP, the lowest form with the neutral's bonds is a singlet 0.5 eV higher, which may not be a minimum."]}, "attachment": {"vertical_electron_affinity": {"eV": {"ωB97M-V": 1.51, "PBE0-D3(BJ)": 1.52, "r²SCAN-D4": 1.59, "B2GP-PLYP-D3(BJ)": 1.43, "CCSD(T)": 1.5}, "agreement": "They agree on its sign, and span 0.16 eV (11% of ωB97M-V's).", "of_which_eV": {"spin–orbit": 0.0}}, "adiabatic_electron_affinity": {"eV": {"ωB97M-V": 1.74, "PBE0-D3(BJ)": 1.74, "r²SCAN-D4": 1.8, "B2GP-PLYP-D3(BJ)": 1.65, "CCSD(T)": 1.73}, "agreement": "They agree on its sign, and span 0.15 eV (9% of ωB97M-V's).", "of_which_eV": {"zero-point": 0.09, "spin–orbit": 0.0}}, "anion's_vertical_detachment_energy": {"eV": {"ωB97M-V": 1.87, "PBE0-D3(BJ)": 1.85, "r²SCAN-D4": 1.89, "B2GP-PLYP-D3(BJ)": 1.77, "CCSD(T)": 1.82}, "agreement": "They agree on its sign, and span 0.12 eV (6% of ωB97M-V's).", "of_which_eV": {"spin–orbit": 0.0}}, "the_ion's_relaxation_from_the_neutral's_structure_in_ωB97M-V_eV": -0.15, "the_extra_electron's_orbital_in_the_relaxed_anion_in_ωB97M-V": {"percent_on": {"Nb 4d": 99}, "rms_radius_Å": 1.3, "without_that_electron_it_is_a": "doublet"}}, "breaking": {"a_threshold_is": "The least energy that an electron has to bring, for two parts at rest in their lowest forms. An ion can appear later than that, since no barrier or rate of breaking is calculated, and attachment happens only at the molecule's resonances, which aren't calculated either. A negative threshold means that the step gives out energy. To break a bond into neutrals or an ion pair, an electron usually has to excite the molecule first, which can take several eV more than the energy given. Only the breaks that are listed were calculated, and another, such as one within a ligand or the loss of H2 or HX, may need less.", "breaks": [{"parts": [{"species": "NbH3", "name": "niobium trihydride", "spins": {"NbH3": "triplet", "NbH3⁺": "doublet", "NbH3⁻": "quartet"}, "in_ωB97M-V_eV": {"adiabatic ionisation energy": 8.01, "adiabatic electron affinity": 1.32}}, {"species": "H", "name": "hydrogen atom", "spins": {"H": "doublet", "H⁺": "singlet", "H⁻": "singlet"}, "in_ωB97M-V_eV": {"adiabatic ionisation energy": 13.45, "adiabatic electron affinity": 0.76}}], "thresholds": [{"bond dissociation energy at 0 K": "NbH4 → NbH3 + H", "eV": {"ωB97M-V": 2.73, "PBE0-D3(BJ)": 2.63, "r²SCAN-D4": 2.7, "B2GP-PLYP-D3(BJ)": 2.7, "CCSD(T)": 2.79}, "agreement": "They agree on its sign, and span 0.16 eV (6% of ωB97M-V's).", "of_which_eV": {"zero-point": -0.21, "spin–orbit": -0.03}}, {"dissociative ionisation": "e⁻ + NbH4 → NbH3⁺ + H + 2 e⁻", "eV": {"ωB97M-V": 10.74, "PBE0-D3(BJ)": 10.69, "r²SCAN-D4": 10.81, "B2GP-PLYP-D3(BJ)": 10.7, "CCSD(T)": 10.78}, "agreement": "They agree on its sign, and span 0.12 eV (1% of ωB97M-V's).", "of_which_eV": {"zero-point": -0.16, "spin–orbit": -0.01}, "dissociation_energy_of_NbH4⁺_into_these_in_ωB97M-V_eV": 3.04}, {"dissociative ionisation": "e⁻ + NbH4 → NbH3 + H⁺ + 2 e⁻", "eV": {"ωB97M-V": 16.18, "PBE0-D3(BJ)": 16.26, "r²SCAN-D4": 16.3, "B2GP-PLYP-D3(BJ)": 16.28, "CCSD(T)": 16.39}, "agreement": "They agree on its sign, and span 0.21 eV (1% of ωB97M-V's).", "of_which_eV": {"zero-point": -0.21, "spin–orbit": -0.03}, "dissociation_energy_of_NbH4⁺_into_these_in_ωB97M-V_eV": 8.48}, {"dissociative attachment": "e⁻ + NbH4 → NbH3⁻ + H", "eV": {"ωB97M-V": 1.41, "PBE0-D3(BJ)": 1.24, "r²SCAN-D4": 1.25, "B2GP-PLYP-D3(BJ)": 1.43, "CCSD(T)": 1.4}, "agreement": "They agree on its sign, and span 0.19 eV (13% of ωB97M-V's).", "of_which_eV": {"zero-point": -0.27, "spin–orbit": 0.0}, "dissociation_energy_of_NbH4⁻_into_these_in_ωB97M-V_eV": 3.16}, {"dissociative attachment": "e⁻ + NbH4 → NbH3 + H⁻", "eV": {"ωB97M-V": 1.97, "PBE0-D3(BJ)": 2.04, "r²SCAN-D4": 2.02, "B2GP-PLYP-D3(BJ)": 2.19, "CCSD(T)": 2.07}, "agreement": "They agree on its sign, and span 0.22 eV (11% of ωB97M-V's).", "of_which_eV": {"zero-point": -0.21, "spin–orbit": -0.03}, "dissociation_energy_of_NbH4⁻_into_these_in_ωB97M-V_eV": 3.71}, {"ion pair": "e⁻ + NbH4 → NbH3⁺ + H⁻ + e⁻", "eV": {"ωB97M-V": 9.98, "PBE0-D3(BJ)": 10.11, "r²SCAN-D4": 10.14, "B2GP-PLYP-D3(BJ)": 10.19, "CCSD(T)": 10.06}, "agreement": "They agree on its sign, and span 0.21 eV (2% of ωB97M-V's).", "of_which_eV": {"zero-point": -0.16, "spin–orbit": -0.01}}]}], "notes": ["In ωB97M-V the lowest dissociative ionisation here is e⁻ + NbH4 → NbH3⁺ + H + 2 e⁻, at 10.74 eV. It's the lowest in the other methods too.", "In ωB97M-V the lowest dissociative attachment here is e⁻ + NbH4 → NbH3⁻ + H, at 1.41 eV. It's the lowest in the other methods too."]}, "structures": [{"species": "NbH4", "spin": "doublet", "⟨S²⟩_in_ωB97M-V": 0.75, "in_ωB97X-D3(BJ)": {"parts": [{"part": "Nb", "count": 1, "Hirshfeld_charge_e": 0.67, "Hirshfeld_spin": 0.95}, {"part": "H", "count": 4, "distances_Å": {"Nb–H": 1.76}, "Hirshfeld_charge_e": -0.17, "Hirshfeld_spin": 0.01}], "angles_degrees": {"H–Nb–H": [105, 112]}, "zero_point_energy_eV": 0.624, "harmonic_wavenumbers_cm⁻¹": "407 512 513 602 637 1825 1825 1847 1901", "atoms_Å": "Nb 0.000 0.000 0.000; H -0.178 1.391 -1.063; H -0.863 0.224 1.517; H 1.678 -0.255 0.466; H -0.636 -1.359 -0.919"}}, {"species": "NbH4⁺", "spin": "triplet", "⟨S²⟩_in_ωB97M-V": 2.01, "spins_relaxed": ["singlet", "triplet"], "starts_relaxed": {"by the learned potential": 24, "by DFT": 16}, "in_ωB97X-D3(BJ)": {"parts": [{"part": "Nb", "count": 1, "Hirshfeld_charge_e": 0.93, "Hirshfeld_spin": 1.92}, {"part": "H", "count": 4, "distances_Å": {"Nb–H": 1.841}, "Hirshfeld_charge_e": 0.01, "Hirshfeld_spin": 0.02}], "angles_degrees": {"H–Nb–H": [28, 58, 86, 114]}, "zero_point_energy_eV": 0.79, "harmonic_wavenumbers_cm⁻¹": "565 691 784 892 1105 1783 1788 2561 2579", "atoms_Å": "Nb 0.000 0.000 0.000; H 0.139 -0.667 -1.711; H 0.923 -0.976 1.260; H 1.077 -1.398 0.498; H 0.623 -1.222 -1.218"}}, {"species": "NbH4⁻", "spin": "triplet", "⟨S²⟩_in_ωB97M-V": 2.01, "spins_relaxed": ["singlet", "triplet"], "electronic_energies_of_other_low_spins_over_this_one_eV": {"singlet": {"ωB97M-V": 0.34, "PBE0-D3(BJ)": 0.4, "r²SCAN-D4": 0.46, "B2GP-PLYP-D3(BJ)": 0.38, "note": "This is a mixture of spins (⟨S²⟩ is 1.00 in ωB97M-V), so the pure singlet's gap may differ much. It's probably about twice as large."}}, "starts_relaxed": {"by the learned potential": 40, "by DFT": 17}, "in_ωB97X-D3(BJ)": {"parts": [{"part": "Nb", "count": 1, "Hirshfeld_charge_e": 0.1, "Hirshfeld_spin": 1.88}, {"part": "H", "count": 4, "distances_Å": {"Nb–H": 1.848}, "Hirshfeld_charge_e": -0.28, "Hirshfeld_spin": 0.03}], "angles_degrees": {"H–Nb–H": [109, 110]}, "zero_point_energy_eV": 0.538, "harmonic_wavenumbers_cm⁻¹": "483 483 520 520 520 1505 1507 1508 1632", "atoms_Å": "Nb 0.000 0.000 0.000; H -0.161 1.494 -1.076; H -0.962 0.256 1.557; H 1.781 -0.272 0.412; H -0.657 -1.478 -0.895"}}], "notes_on_the_results": {"doubts": ["NbH3 keeps 1 imaginary mode, of up to 93i cm⁻¹, which pushing the atoms that way didn't remove."]}, "run_times": ["ωB97X-D3(BJ) relaxations of a neutral species, with its vibrations, and its single points in four functionals and with spin–orbit coupling, and its ions at that structure, its Hartree–Fock orbitals and its dipole in small fields, in PySCF, 3 runs (1 to 5 atoms): 6 to 216 s each on 4 vCPUs (AMD EPYC).", "CCSD(T) in a quadruple-zeta basis, in PySCF, 9 runs (1 to 5 atoms): 4 to 90 s each on 4 vCPUs (AMD EPYC).", "search over the ions' shapes, conformers and spins, with the learned potential OrbMol-v2, 2 runs (4 to 5 atoms): 22 to 37 s each on 4 vCPUs (AMD EPYC, Intel Xeon).", "ωB97X-D3(BJ) relaxations of a cation, with its vibrations, and its single points in four functionals and with spin–orbit coupling, in PySCF, 3 runs (1 to 5 atoms): 4 to 335 s each on 4 vCPUs (AMD EPYC).", "ωB97X-D3(BJ) relaxations of an anion, with its vibrations, and its single points in four functionals and with spin–orbit coupling, in PySCF, 3 runs (1 to 5 atoms): 4 to 249 s each on 4 vCPUs (AMD EPYC).", "search over shapes, conformers and spins, with the learned potential OrbMol-v2 (4 atoms): 14 s on 4 vCPUs (AMD EPYC)."]}